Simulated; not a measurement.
{"formula": "Tl2NpI2Cl4", "space_group": "I4/mmm", "property": "magnetic ground state among collinear orders", "method": {"name": "r²SCAN+U (U = 1 eV on Np)", "program": "dft", "known_error": "Our tests don't give its error for the magnetic order of a compound of Np or Pu, and it can choose the wrong order, or give one to a crystal that really has none."}, "notes": ["The moments are spins alone, and a site's is that within a sphere whose radius is about 0.4 of its atom's shortest bond.", "The values with spin–orbit coupling rest on a further run, with no atom moved and the spins started along c. All the others leave it out. A small change in an actinide's spin doesn't show that the coupling matters little.", "The moments on neptunium are the spins alone, without the orbital moment, which opposes the spin and is usually as large or larger. The real moments on neptunium, and their order, may be quite different, or they may vanish."], "caution": "Some of these results are doubtful; see the notes after them.", "values": {"magnetic_order": "antiferromagnetic", "kind_of_order_is_decided_in_this_method": true, "net_moment_μB_per_formula_unit": 0.0, "site_moments_μB": {"Np": [2.88, -2.88]}, "with_spin_orbit": {"sizes_of_spin_moments_μB": {"Np": 2.74}}, "without_it_on_the_same_k_points": {"sizes_of_spin_moments_μB": {"Np": 2.88}}, "list_of_orders": [{"order": "the ground state's order (spins opposed in none of the Np–Np pairs at 7.34 Å and all at 7.83 Å)", "energy_meV_per_magnetic_atom": -0.6}, {"order": "spins opposed in half of the Np–Np pairs at 7.34 Å and half at 7.83 Å", "energy_meV_per_magnetic_atom": -0.3}, {"order": "spins opposed in all of the Np–Np pairs at 7.34 Å and half at 7.83 Å", "energy_meV_per_magnetic_atom": -0.2}, {"order": "parallel spins", "energy_meV_per_magnetic_atom": 0}]}, "structure": {"cell": {"a": 7.347, "c": 11.723}, "sites": [["Tl", "4d", 0, 0.5, 0.25], ["Np", "2a", 0, 0, 0], ["I", "4e", 0, 0, 0.2601], ["Cl", "8h", 0.2478, 0.2478, 0]], "relaxed_in": "r²SCAN+U (U = 1 eV on Np)", "starting_structure": "a calculated one from the Alexandria database"}, "ground_state": {"method": "r²SCAN+U", "program": "dft", "energy_above_hull_meV_per_atom": 78}, "notes_on_the_results": {"notes": ["By their coarse meshes of k-points, the list's energies can be several meV off.", "Spins are parallel out to 7.35 Å, and opposed in all of the Np–Np pairs at 7.83 Å and in none at 10.39 Å. The spins form alternating (001) layers, 5.9 Å apart. With its spins parallel, the net moment is 3.00 μB per formula unit, which counts the spin outside the spheres too. The spins lie 7.3 Å or more apart and hardly couple, so they would be paramagnetic at all but the lowest temperatures.", "This is the lowest state found from five collinear starts. The list's distances and energies, per Np, are from rougher runs with fewer k-points, on the structure relaxed from parallel spins. With the two compared states relaxed and with the full k-points, this state lies 0.6 meV per Np below parallel spins. The list leaves out the state without moments, which lies at +2824.", "The electrons with a U may settle in several states, and this is the lowest that a search found in this cell. A run that starts from free atoms' orbitals, with high parallel spins, ends instead in another insulating state. That lies 68 meV per atom above the lowest state that a search of the orbitals finds, with both on a starting guess that a learned potential had relaxed and DFT hadn't."]}}